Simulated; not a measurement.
{"formula": "LiAc3Mn2O9", "space_group": "P-3m1", "property": "Bader charges", "method": {"name": "r²SCAN+U (U = 1.7 eV on Mn), with Bader's analysis of the density", "program": "our DFT code", "known_error": "In our tests on over 100 crystals, our DFT code's and VASP's mean charges of an element differed by 0.01 e in the median, and by about 0.3 e at most, in perchlorates, where our DFT code's match a calculation with all the electrons."}, "notes": ["A Bader charge is not an oxidation state: in a salt it's usually smaller, and in an alloy it also counts how the atoms share the space.", "Our own script averages the atoms' charges, and gives any maximum of the density on a bond between two like atoms of a non-metal or metalloid to those atoms.", "The values leave out spin–orbit coupling.", "The remaining notes are on the crystal's structure and ground state.", "In our tests on oxides, the gap in r²SCAN with a U missed measured ones by 0.5 eV on average, and was about as often too wide as too narrow.", "With spin–orbit coupling a gap in r²SCAN+U is usually too narrow, so it needn't be nearer the real one than the gap without.", "r²SCAN+U can choose the wrong magnetic order, or give one to a crystal that really has none."], "structure": {"cell": {"a": 5.519, "c": 6.782}, "sites": [["Li", "1a", 0, 0, 0], ["Mn", "2d", "1/3", "2/3", 0.3304], ["Ac", "1b", 0, 0, 0.5], ["Ac", "2d", "1/3", "2/3", 0.8411], ["O", "3f", 0.5, 0, 0.5], ["O", "6i", 0.1745, 0.8255, 0.1771]], "relaxed_in": "r²SCAN+U (U = 1.7 eV on Mn)", "starting_structure": "a calculated one from the Alexandria database"}, "values": {"mean_charges_e": {"Li": 0.9, "Mn": 1.96, "Ac": 2.29, "O": -1.3}, "mean_basin_volumes_Å3": {"Li": 2.7, "Mn": 6.4, "Ac": 19.4, "O": 11.7}}, "ground_state": {"method": "r²SCAN+U", "program": "our DFT code", "energy_above_hull_meV_per_atom": 0, "magnetic_order": "antiferromagnetic"}, "run_times": {"this_property": ["Our DFT code, r²SCAN+U single point with Bader charges (15 atoms, 288 k-points, spin-polarised): 45 s on 16 vCPUs (Intel Xeon)."]}}